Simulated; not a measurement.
{"formula": "InVO4", "space_group": "Cmcm", "property": "the elastic constants, and the bulk, shear and Young's moduli, in a hybrid", "method": {"name": "small strains in a hybrid, starting from the crystal as relaxed in B3LYP", "program": "dft", "run_in": "B3LYP", "as_run": ["The DFT code strained the relaxed crystal in B3LYP. Its stresses are corrected for a coarse k-mesh by runs of r²SCAN."], "by_quantity": ["bulk modulus: B3LYP, Hill's mean"], "in_general": "The crystal is strained slightly along each independent direction, in the hybrid that relaxed it and its own magnetic order. Each cell's atoms are relaxed on a coarse k-mesh, and r²SCAN's change of stress on a fine one corrects for that, except in a magnetic or correlated insulator, or where a strain nearly closes r²SCAN's gap. The moduli are Hill's means at 0 K. The DFT code relaxes the crystal and each strained cell's atoms, and gives the stresses. Our own scripts combine them and fit the constants."}, "notes": ["The DFT code strained the relaxed crystal in B3LYP. Its stresses are corrected for a coarse k-mesh by runs of r²SCAN."], "values": {"bulk_modulus_in_GPa": 86, "shear_modulus_in_GPa": 45, "Young's_modulus_in_GPa": 115}, "structure": {"cell": {"a": 5.759, "b": 8.695, "c": 6.734}, "sites": [["In", "4a", 0, 0, 0], ["V", "4c", 0, 0.3554, 0.25], ["O", "8f", 0, 0.2442, 0.051], ["O", "8g", 0.2433, 0.9691, 0.25]], "relaxed_in": "B3LYP", "starting_structure": "a measured one from the Crystallography Open Database"}, "notes_on_the_results": {"notes": ["Elastic constants in GPa (atoms relaxed under strains of about 1%, x along a and y in the plane of a and b): C₁₁ = 209, C₁₂ = 68.8, C₁₃ = 70.5, C₂₂ = 112, C₂₃ = 40.3, C₃₃ = 142, C₄₄ = 48.8, C₅₅ = 47.8, C₆₆ = 38.0.", "A polycrystal, by Hill's mean: bulk modulus 86.3 GPa, shear modulus 45.0 GPa, Young's modulus 115 GPa, Poisson's ratio 0.28.", "Held at the hybrid's lattice and not its own, and with its atoms relaxed, r²SCAN gives a bulk modulus of 80.1 GPa and a shear modulus of 44.1 GPa."]}, "run_times": {"this_calculation": ["r²SCAN relaxation in a fixed cell for the elastic constants, 7 runs (12 atoms, 128 k-points): from 6 s to 17 s (both of those: 5 steps) on 16 vCPUs, summing to 71 s.", "B3LYP relaxation in a fixed cell for the elastic constants, 6 runs (12 atoms, 3×3×3 k-mesh): from 11 s to 28 s (both of those: 4 steps) on 16 vCPUs, summing to 93 s.", "r²SCAN single point for the elastic constants, 12 runs (12 atoms): from 6 s (3×3×3 k-mesh) to 19 s (128 k-points) on 4 vCPUs (Intel Xeon), summing to 2.2 min.", "Together these used 53 vCPU-minutes."]}}